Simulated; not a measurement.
{"formula": "ScN", "space_group": "Fm-3m", "property": "relaxed structure and ground state", "method": {"name": "r²SCAN+rVV10", "program": "dft", "in_general": "The crystal is relaxed with density functional theory in a plane-wave PAW code, using r²SCAN+rVV10, with spin. That is r²SCAN, a meta-GGA functional, with the nonlocal rVV10 term for dispersion forces. DFT starts from a learned potential's guess (PET-MAD or PET-OMat) where that lies near the starting structure, and from the starting structure too where the guess goes far. A few collinear magnetic orders are tried wherever a moment survives, and the relaxation keeps the starting symmetry unless such an order lowers it. All this is at 0 K, for perfectly ordered crystals, without zero-point energy, spin–orbit coupling or a Hubbard U."}, "values": {"volume_Å3_per_atom": 11.31, "density_g_per_cm3": 4.33, "formation_energy_eV_per_atom": -2.257, "cohesive_energy_eV_per_atom": 6.76, "band_gap_eV": 0.3, "least_direct_gap_eV": 1.26, "magnetic_order": "none"}, "structure": {"cell": {"a": 4.489}, "sites": [["Sc", "4a", 0, 0, 0], ["N", "4b", 0.5, 0.5, 0.5]], "relaxed_in": "r²SCAN+rVV10", "starting_structure": "a measured one from the Crystallography Open Database", "before_relaxation": {"space_group": "Fm-3m", "cell": {"a": 4.5}, "sites": [["Sc", "4a", 0, 0, 0], ["N", "4b", 0.5, 0.5, 0.5]]}}, "measured": ["Measured at an unlisted temperature: a = 4.500 Å (Schuster and Bauer, Journal of the Less-Common Metals 109, 345, 1985; COD 1539297). The relaxed volume is 0.7% smaller."], "notes_on_the_results": {"notes": ["Relaxed ScN: space group Fm-3m, 2 atoms in the primitive cell, 11.31 Å³ per atom, 4.33 g/cm³", "Neighbours: Sc has 6 N at 2.24 Å and 12 Sc at 3.17 Å [ScN₆ octahedron]. N has 6 Sc at 2.24 Å.", "Formation energy: −2.257 eV per atom, from hcp Sc (space group P6_3/mmc, ferromagnetic in r²SCAN+rVV10, unlike the real metal; the moments lower it by about 40 meV per atom) and N₂ molecules.", "Cohesive energy: 6.76 eV per atom, from free atoms. The elements' own are Sc 4.21, N 4.80. The calculated values leave out spin–orbit coupling.", "Magnetism: no moments survive from a start with parallel spins.", "Band gap (r²SCAN+rVV10): 0.30 eV, indirect, from Γ to X. The least direct gap is 1.26 eV, at X."]}, "run_times": {"this_calculation": ["r²SCAN+rVV10 single point, 5 runs (2 atoms): from 2 s (7×7×7 k-mesh, spin-polarised) to 3 s (16×16×16 k-mesh) on 4 vCPUs (AMD EPYC), summing to 11 s.", "r²SCAN+rVV10 relaxation (2 atoms, 9×9×9 k-mesh, 4 steps): 3 s on 4 vCPUs (AMD EPYC).", "r²SCAN+rVV10 single point with band energies, 2 runs (2 atoms, 10×10×10 k-mesh): 3 s (bands at 177 k-points) and 3 s (bands at 12 k-points) on 4 vCPUs (AMD EPYC).", "Together these used 80 vCPU-seconds."]}}